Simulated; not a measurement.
{"formula": "RbCr2RhO8", "space_group": "C2/m", "property": "orbital make-up of the electronic states", "method": {"name": "r²SCAN, with Löwdin's projections of the states", "program": "our DFT code", "known_error": "In our tests on 61 crystals, our DFT code and VASP agreed within 0.05 eV on a centre and 1 point on a share nine times in ten, but another choice of orbitals often changes a share by 10 to 60% of itself, and typically moves a centre by 0.1 eV, or by 0.3 for an early metal's d and 0.7 for a metal's p."}, "notes": ["Our DFT code projects the states on free atoms' orbitals, made orthogonal by Löwdin's method, and our own script averages over energy, so counts and shares are approximate.", "A shell's centre is the mean energy of the middle 80% of its filled states, over all its element's atoms, and its marks are the means around their 10% and 90% points. Its count includes its share of the bonds, so a formally empty shell has one too.", "What a shell has below the lowest energy that is counted, as in the 2s bands of N, O and F, is left out, so its count can be short.", "Energies are from the valence-band top, and states are counted down to −12 eV, or −17 for Rb 4p. A shell may have gaps between its marks, so its centre is a mean and needn't be a level. Weight in a distant band can pull a mark far out, and the centre too.", "The shares of the highest filled and the lowest empty state are means over any states that are degenerate with them. Those within 0.3 eV can differ, since a flatter band nearby can outweigh that state.", "The rest of the states lies in shells that aren't named, such as most elements' outer s, or in no orbital, as between the atoms. Most metals' empty p shells aren't projected on, so their neighbours' counts and shares take in part of that weight.", "These states are calculated without spin–orbit coupling, which would split Rb 4p."], "caution": "The crystal's structure or ground state is in some doubt; see the notes after the results.", "values": {"filled_shells": {"Rb 4p": {"electrons_per_atom": 6.0, "centre_eV": -9.24, "lower_mark_eV": -9.3, "upper_mark_eV": -9.1}, "Cr 3d": {"electrons_per_atom": 3.9, "centre_eV": -4.84, "lower_mark_eV": -6.3, "upper_mark_eV": -2.5}, "Rh 4d": {"electrons_per_atom": 7.0, "centre_eV": -2.77, "lower_mark_eV": -6.5, "upper_mark_eV": -0.3}, "O 2p": {"electrons_per_atom": 4.7, "centre_eV": -3.69, "lower_mark_eV": -6.0, "upper_mark_eV": -1.6}}, "shares_within_0.3_eV_of_the_valence_band_top_percent": {"Rh 4d": 51, "O 2p": 43, "Cr 3d": 4, "the rest": 2}, "shares_within_0.3_eV_of_the_conduction_band_bottom_percent": {"Cr 3d": 44, "O 2p": 28, "Rh 4d": 20, "the rest": 8}, "shares_of_the_highest_filled_state_percent": {"Rh 4d": 50, "O 2p": 45, "Cr 3d": 3, "the rest": 1}, "shares_of_the_lowest_empty_state_percent": {"Cr 3d": 48, "O 2p": 25, "Rh 4d": 19, "the rest": 8}}, "structure": {"cell": {"a": 8.485, "b": 5.496, "c": 8.045, "beta": 96.75}, "sites": [["Rb", "2a", 0, 0, 0], ["Cr", "4i", 0.3805, 0, 0.693], ["Rh", "2c", 0, 0, 0.5], ["O", "4i", 0.2316, 0, 0.5429], ["O", "4i", 0.3235, 0, 0.8754], ["O", "8j", 0.0077, 0.2503, 0.3226]], "relaxed_in": "r²SCAN", "starting_structure": "a calculated one from the Open Quantum Materials Database"}, "ground_state": {"method": "r²SCAN", "program": "our DFT code", "energy_above_hull_meV_per_atom": 0, "magnetic_order": "none"}, "notes_on_the_results": {"notes": ["The highest energy at which Rb 4p holds most of the states is −9.15 eV, and the next band begins 2.15 eV above that.", "The remaining notes are on the crystal's structure and ground state.", "The crystal's relaxation began in space group P-1 with 12 atoms in the primitive cell, and ended within 0.03 Å of the higher symmetry of space group C2/m.", "In our tests on compounds of Rh, Ir, Pd, Pt or Au with oxygen or a halogen, so narrow a gap in r²SCAN was typically 45 to 65% narrower than HSE06's, which may itself be too wide."]}, "run_times": {"this_property": ["Our DFT code, r²SCAN single point with density of states (12 atoms, 196 k-points, 1,008-point k-mesh for the density of states): 32 s on 16 vCPUs (AMD EPYC)."]}}